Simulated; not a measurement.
{"formula": "BaCo2Sn2", "space_group": "C2/c", "property": "Bader charges", "method": {"name": "r²SCAN, with Bader's analysis of the density", "program": "our DFT code", "known_error": "In our tests on over 100 crystals, our DFT code's and VASP's mean charges of an element differed by 0.01 e in the median, and by about 0.3 e at most, in perchlorates, where our DFT code's match a calculation with all the electrons."}, "notes": ["A Bader charge is not an oxidation state: in a salt it's usually smaller, and in an alloy it also counts how the atoms share the space.", "Our own script averages the atoms' charges, and gives any maximum of the density on a bond between two like atoms of a non-metal or metalloid to those atoms.", "Electrons between the atoms, as in an electride, count as an atom's unless the density has a maximum there.", "The values leave out spin–orbit coupling.", "The remaining notes are on the crystal's structure and ground state.", "r²SCAN puts the magnetic metals Cr, Fe and Co too low in energy beside many of their compounds, so one that has been made can seem unstable, most of all where that element is among its competing phases.", "r²SCAN can give a metal moments that are too large, or that the real one lacks, and can choose the wrong order."], "caution": "The crystal's structure or ground state is in some doubt; see the notes after the results.", "values": {"mean_charges_e": {"Ba": 1.28, "Co": -0.25, "Sn": -0.39}, "mean_basin_volumes_Å3": {"Ba": 27.8, "Co": 17.9, "Sn": 29.2}}, "structure": {"cell": {"a": 11.275, "b": 6.467, "c": 8.604, "beta": 128.91}, "sites": [["Ba", "4e", 0, 0.1293, 0.25], ["Co", "8f", 0.0985, 0.3863, 0.9757], ["Sn", "8f", 0.191, 0.368, 0.7649]], "relaxed_in": "r²SCAN", "starting_structure": "a guess, made by putting other elements into a known structure and scaling its cell"}, "ground_state": {"method": "r²SCAN", "program": "our DFT code", "energy_above_hull_meV_per_atom": 280, "magnetic_order": "antiferromagnetic"}, "notes_on_the_results": {"notes": ["The remaining notes are on the crystal's structure and ground state.", "The crystal's relaxation began in space group P2_1/c with 20 atoms in the primitive cell, and ended within 0.03 Å of the higher symmetry of space group C2/c.", "Started from a learned potential's guess instead, DFT relaxes the crystal into another form, with space group C2/c and 23.38 Å³ per atom, which is 8 meV per atom lower, and which the energy above the hull doesn't count."]}, "run_times": {"this_property": ["Our DFT code, r²SCAN single point with Bader charges (20 atoms, 200 k-points, spin-polarised): 9.2 min on 16 vCPUs (Intel Xeon)."]}}